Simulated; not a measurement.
{"formula": "KMnBr3", "space_group": "Pnma", "property": "band gap", "method": {"name": "HSE06, without phonons or spin–orbit coupling", "program": "dft", "known_error": "We have no test on such salts of divalent manganese, and in our tests on ten ionic halides without moments, to which it gave 4 to 6 eV, HSE06 was 1.1 to 2.6 eV narrower than the measured band gap."}, "notes": ["HSE06's band edges were sought on its k-mesh, at points where the ground state's bands lie at or near their edges, and where its own levels pointed to a narrower gap. So a place that symmetry doesn't fix is usually taken from those bands, and is only rough.", "Excitations within a partly filled d shell can absorb light far below this gap.", "Coordinates of k are in the reciprocal axes of the conventional cell.", "The remaining notes are on the crystal's structure and ground state.", "r²SCAN+U+rVV10 can choose the wrong magnetic order, or give one to a crystal that really has none."], "caution": "The crystal's structure or ground state is in some doubt; see the notes after the results.", "structure": {"cell": {"a": 9.228, "b": 4.044, "c": 15.025}, "sites": [["K", "4c", 0.0662, 0.25, 0.1754], ["Mn", "4c", 0.3347, 0.25, 0.9445], ["Br", "4c", 0.2145, 0.25, 0.7892], ["Br", "4c", 0.3315, 0.25, 0.5078], ["Br", "4c", 0.4774, 0.25, 0.1033]], "relaxed_in": "r²SCAN+U+rVV10 (U = 1.7 eV on Mn)", "starting_structure": "a calculated one from the Materials Project"}, "values": {"band_gap_eV": 4.3, "gap_type": "indirect", "valence_top_at": "zone-boundary point k = (0.5, 0, 0)", "conduction_bottom_at": "Γ", "least_direct_gap_eV": 4.42, "least_direct_gap_at": "near k = (0.33, 0, 0.17)", "sizes_of_the_largest_moments_within_atomic_spheres_μB": {"Mn": 4.52}}, "ground_state": {"method": "r²SCAN+U+rVV10", "program": "dft", "energy_above_hull_meV_per_atom": 0, "band_gap_eV": 3.66, "magnetic_order": "antiferromagnetic"}, "notes_on_the_results": {"notes": ["The remaining notes are on the crystal's structure and ground state.", "Learned potentials relaxed some other structures of this formula and put them higher, and DFT didn't calculate them, so one may still be lower."]}, "run_times": {"this_property": ["HSE06 single point with band energies (20 atoms, 12 k-points, bands at 7 k-points, spin-polarised): 39 s on 32 vCPUs (AMD EPYC)."]}}